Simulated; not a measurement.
{"formula": "FePd6", "space_group": "C2/m", "property": "magnetic ground state among collinear orders", "method": {"name": "r²SCAN", "program": "dft", "known_error": "On metals of V to Ni other than oxides and halides in our tests, it told rightly whether a magnet has a net moment or is an antiferromagnet in 82 of 96, made strong magnets' net moments 14% too large on average, and gave moments to 13 of 22 that have no magnetic order. Its competing phases and elements may have used one too. Put on one zero, their energies agreed within 0.13 meV per atom in nine of ten, but about one magnetic run in fifty ended in another state."}, "notes": ["The moments are spins alone, and a site's is that within a sphere whose radius is about 0.4 of its atom's shortest bond.", "A label such as Pd1 counts that element's sites, in the structure's order.", "Moments that are too large can reverse the polarisation's sign, as they do in iron.", "r²SCAN puts the magnetic metals Cr, Fe and Co too low in energy beside many of their compounds, so one that has been made can seem unstable, most of all where that element is among its competing phases.", "In our tests r²SCAN made most magnetic metals' net moments too large, a few by over half. A weak moment can be several times too large, and even a large one may not be real."], "caution": "Some of these results are doubtful; see the notes after them.", "values": {"magnetic_order": "ferromagnetic", "kind_of_order_is_decided_in_this_method": true, "net_moment_μB_per_formula_unit": 5.41, "magnetisation_T": 0.62, "site_moments_μB": {"Fe": 3.59, "Pd1": 0.35, "Pd2": 0.35, "Pd3": 0.31}, "spin_polarisation_at_fermi_level_percent": -61, "list_of_orders_from_another_structure_or_filling": [{"order": "parallel spins", "energy_meV_per_magnetic_atom": 0}, {"order": "spins opposed in none of the Fe–Fe pairs at 4.38 Å and all at 6.73 Å", "energy_meV_per_magnetic_atom": 4.0}, {"order": "spins opposed in 1/3 of the Fe–Fe pairs at 4.38 Å and 1/6 at 6.73 Å", "energy_meV_per_magnetic_atom": 4.3}, {"order": "spins opposed in 2/3 of the Fe–Fe pairs at 4.38 Å and 1/3 at 6.73 Å", "energy_meV_per_magnetic_atom": 24}]}, "structure": {"cell": {"a": 8.673, "b": 3.897, "c": 6.121, "beta": 98.06}, "sites": [["Fe", "2a", 0, 0, 0], ["Pd", "4i", 0.1425, 0, 0.4214], ["Pd", "4i", 0.2847, 0, 0.8615], ["Pd", "4i", 0.4322, 0, 0.2803]], "relaxed_in": "r²SCAN", "starting_structure": "a calculated one from the Alexandria database"}, "ground_state": {"method": "r²SCAN", "program": "dft", "energy_above_hull_meV_per_atom": 10}, "notes_on_the_results": {"notes": ["By their coarse meshes of k-points, the list's energies can be several meV off.", "The runs in the list of orders had another structure, spin state or filling of the orbitals than the ground state, so their energies don't measure the coupling of its spins.", "The polarisation is averaged over about 0.1 eV, and is negative since it favours the minority spin.", "The crystal's relaxation began in space group R-3m with 7 atoms in the primitive cell, and didn't keep that symmetry.", "This is the lowest state found from six collinear starts. The list's distances and energies, per Fe, are from rougher runs with fewer k-points, on the structure to which parallel spins first relaxed. One opposed order ends in a cell of another shape, which differs from this one by a strain of up to 23%, and lies 575 meV per Fe above this state. That isn't a coupling of the spins. The list leaves out further states, from +38 up.", "Parallel spins gain 572 meV per Fe by a distortion that changes the crystal's symmetry, to which an opposed order led."]}}